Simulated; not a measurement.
{"formula": "BaGeV2O8", "space_group": "P-3", "property": "band gap under pressure", "method": {"name": "r²SCAN, from cells of slightly less and more volume with the shape and atoms relaxed, at 0 K", "program": "dft", "known_error": "In our tests of r²SCAN on nine mostly stiff crystals without moments, the gap's dE/d ln V was on average 1.0 eV from the measured one and its dE/dP 7 meV per GPa, though a soft crystal's error per GPa can be many times that."}, "notes": ["The remaining notes are on the crystal's structure and ground state.", "In our tests on thirteen oxides of pentavalent V, the gap in r²SCAN was from 13% narrower than the measured one to 30% wider, and more often wider."], "caution": "Some of these results are doubtful; see the notes after them.", "values": {"gap_slope_with_pressure_meV_per_GPa": 3.7, "gap_slope_with_log_volume_eV": -0.14, "least_direct_gap_slope_with_log_volume_eV": null, "hydrostatic_bulk_modulus_GPa": 37.7}, "structure": {"cell": {"a": 5.218, "c": 7.249}, "sites": [["Ba", "1a", 0, 0, 0], ["Ge", "1b", 0, 0, 0.5], ["V", "2d", "1/3", "2/3", 0.2788], ["O", "2d", "1/3", "2/3", 0.0511], ["O", "6g", 0.0682, 0.3138, 0.3438]], "relaxed_in": "r²SCAN", "starting_structure": "a calculated one from the Alexandria database"}, "ground_state": {"method": "r²SCAN", "program": "dft", "energy_above_hull_meV_per_atom": 0, "band_gap_eV": 3.62, "magnetic_order": "none"}, "notes_on_the_results": {"notes": ["With 2% less and more volume (steps of 0.02 in ln V), and the shape and atoms relaxed, the pressure changes by +0.79 and −0.72 GPa, which is a bulk modulus of 37.7 GPa. Each 1% of volume changes a by 0.45% and c by 0.10%.", "The r²SCAN gap changes by +5 meV when squeezed and by −1 meV when stretched, so dE/d ln V is −0.14 eV and dE/dP is 3.7 meV per GPa. The two sides differ, so that slope is rough.", "The least direct gap changes by +27 meV when squeezed and by −36 meV when stretched. Those make no single slope. The squeezed side alone gives a dE/d ln V of −1.34 eV and the stretched side −1.79, and neither counts as a result.", "A slope of under 1 eV in the volume is within the method's error, so even its sign is unsure."]}, "run_times": {"this_property": ["r²SCAN relaxation in a fixed cell, 5 runs (12 atoms, 245 k-points): from 7 s to 13 s (both of those: 6 steps) on 16 vCPUs (AMD EPYC), summing to 45 s.", "r²SCAN single point with band energies, 3 runs (12 atoms, 72 k-points, bands at 51 k-points): 13 to 15 s each on 4 vCPUs (AMD EPYC), summing to 41 s.", "Together these used 15 vCPU-minutes."]}}